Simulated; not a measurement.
{"fragment": "CH3NH2", "formula": "CH5N", "face": "HfSi(210)", "about": "Part of a network of reactions for the thermal atomic layer deposition of HfSi on itself. The slab was cut from the crystal at rev-vdW-DF2's lattice (a = 6.878, b = 3.778, c = 5.234 Å), and is 6.0 Å thick, with its lowest 42% of atoms held and Si outermost. In rev-vdW-DF2 it had the lowest surface energy of 39 endings of 9 low-index faces that aren't polar, each in its smallest cell, at chemical potentials midway between those of the film's equilibria with its two neighbouring solids. In rev-vdW-DF2's tests of this slab with Cl, CO and an adatom, a finer k-mesh than the energies' moved an energy of adsorption by up to 0.004 eV (0.2%), a wider cell (where the site was the same) by 0.009 eV (0.5%), and more held layers by 0.07 eV (4.1%), where the percentages are of those energies' mean size.", "method": "Plane-wave PAW DFT. rev-vdW-DF2 made the structures and vibrations, from starts that learned potentials proposed, and r²SCAN+rVV10, optB88-vdW and RPBE are single points on those structures. optB88-vdW is close kin to rev-vdW-DF2, so their agreement shows little, and RPBE has no dispersion, so it binds large fragments too weakly. A star marks what is adsorbed. Each fragment is alone in its cell on a clean face, where a film that grows is crowded and rough. Energies are electronic, with no zero-point energy unless they say so. The slab is Hf24Si24, with its lowest 20 atoms held, in a cell of 1.07 nm² by 22.5 Å, with a dipole correction. Its k-mesh is 2×2 shifted for structures and 3×3 for energies, which are extrapolated from a Gaussian smearing of 0.2 eV. Each energy had a search for lower electronic states. rev-vdW-DF2's also tested for a magnet, and the other methods have spin only where it found one. Free molecules and solids were relaxed in rev-vdW-DF2 too, in cells and meshes of their own, and each method has one cutoff for them and the slab. Atoms count as bonded within 1.22 times the sum of their covalent radii plus 0.1 Å, and hollows of different stacking aren't told apart. Wavenumbers are with the slab held still, so by the reduced mass the stretch of a bond to one of its atoms is too low, by up to about half where that atom is much the lighter.", "search": "The learned potential PET-MAD relaxed 40 starts, which were made by docking it at random sites. It then tried 16 changes to the lowest. Another learned potential relaxed 96 more starts. DFT relaxed 4 of the proposed structures.", "known_errors": ["Against 9 binding energies of H, O and small molecules on Ru, Rh and Ir, derived from measurements, the mean absolute error was 0.33 eV (29% of the mean size) in rev-vdW-DF2, 0.49 (43%) in r²SCAN+rVV10, 0.33 (29%) in optB88-vdW and 0.29 (25%) in RPBE. In rev-vdW-DF2, all of them were too strong. RPBE's error is mostly that of NH₃ and two alkanes, which it binds too weakly or not at all. In rev-vdW-DF2, 7 differences between them of over 0.2 eV (0.61 on average) were 25% off, and 100% had the right sign. So rev-vdW-DF2 missed our pass mark (0.2 eV and 25%, with differences under 50% off and 85% right in sign). Trends between faces are barely tested. No measured case had a halogen, a precursor or a large ligand, or was on Mo or a compound.", "A random 75 early fragments were searched again, about three times as hard and from another seed. In rev-vdW-DF2 that found a state over 0.1 eV lower (3% of a mean formation energy) in 6 of them, by at most 0.8 eV. The larger ones among them had had about 50 to 65 starts on PET-MAD, where later ones have 112."], "adsorption_energy_eV": {"reaction": "CH3NH2(g) → CH3NH2*", "rev-vdW-DF2": -1.49, "r²SCAN+rVV10": -1.61, "optB88-vdW": -1.52, "RPBE": -0.91, "range": "0.70 eV, 51% of their mean size (0.12 eV without RPBE)", "signs": "agree"}, "formation_energy_eV": {"reaction": "CH4(g) + NH3(g) → CH3NH2* + H2(g)", "rev-vdW-DF2": -0.45, "r²SCAN+rVV10": -0.46, "optB88-vdW": -0.49, "RPBE": 0.25, "range": "0.74 eV, 179% of their mean size (0.04 eV without RPBE)", "signs": "differ, but only by RPBE's"}, "desorption": {"about": "Whole, by detailed balance with an ideal gas, assuming that every collision sticks with no barrier, on 15 sites a nm². It may react sooner. The adsorbate's atoms vibrate harmonically on a rigid slab, with imaginary modes and those under 50 cm⁻¹ raised to that, which understates the entropy of what is loosely bound.", "°C": [200, 300, 400], "rev-vdW-DF2_zero_point_change_on_adsorbing_eV": 0.08, "free_energy_of_adsorption_at_10_Pa_eV": {"rev-vdW-DF2": [-0.25, -0.01, 0.23], "r²SCAN+rVV10": [-0.37, -0.13, 0.11], "optB88-vdW": [-0.28, -0.04, 0.19], "RPBE": [0.33, 0.57, 0.81]}, "log10_rate_constant_per_s": {"rev-vdW-DF2": [1.5, 4.0, 5.8], "r²SCAN+rVV10": [0.3, 3.0, 4.9], "optB88-vdW": [1.1, 3.7, 5.5], "RPBE": [7.6, 9.1, 10.1], "range": [7.3, 6.1, 5.2], "range_without_RPBE": [1.2, 1.0, 0.9]}}, "in_rev-vdW-DF2": {"bonded": "N to 1 Hf", "bonds_to_the_slab_Å": {"N5–Hf(s)": [2.36]}, "own_bonds_Å": {"C1–H2": 1.1, "C1–H3": 1.1, "C1–H4": 1.1, "C1–N5": 1.48, "N5–H6": 1.02, "N5–H7": 1.03}, "bader_charge_e": 0.02, "bader_charges_e": {"C1": 0.3, "H2": 0.03, "H3": 0.03, "H4": 0.0, "N5": -1.07, "H6": 0.37, "H7": 0.37}, "work_function_eV": {"clean": 4.4, "with_it": 3.58}, "d_band_centre_of_the_bonded_atoms_when_clean_eV": 1.36, "largest_move_of_a_slab_atom_Å": 0.13, "wavenumbers_cm-1": "48 71 113 175 216 318 521 960 966 1001 1181 1291 1400 1446 1453 1568 2939 3014 3033 3340 3409", "poses_and_their_eV_above_it_on_the_structures_mesh": [["N to 1 Hf", 0.0], ["N to 1 Hf", 0.02]], "structure_Å": "C1 0.00 0.00 2.87; H2 0.66 0.85 2.65; H3 -1.02 0.28 2.59; H4 0.04 -0.23 3.94; N5 0.42 -1.16 2.04; H6 1.37 -1.44 2.29; H7 -0.19 -1.96 2.23; Hf(s) 0.41 -0.91 -0.31"}, "run_times": ["a search for a fragment's poses with the learned potential PET-MAD (55 atoms): 161 s on 16 vCPUs (Intel Xeon).", "relaxations with a learned potential, and not DFT (55 atoms): 8 s on one shared H100.", "rev-vdW-DF2 relaxation of a slab, 5 runs (48 to 55 atoms): 69 to 285 s each on 16 vCPUs (AMD EPYC, Intel Xeon).", "rev-vdW-DF2 single point on a slab, with a search for lower electronic states, 3 runs (48 to 55 atoms): 25 to 248 s each on 16 vCPUs (AMD EPYC, Intel Xeon).", "r²SCAN+rVV10 single point on a slab, with a search for lower electronic states, 2 runs (48 to 55 atoms): 90 to 179 s each on 16 vCPUs (AMD EPYC, Intel Xeon).", "optB88-vdW single point on a slab, with a search for lower electronic states, 2 runs (48 to 55 atoms): 38 to 50 s each on 16 vCPUs (AMD EPYC).", "RPBE single point on a slab, with a search for lower electronic states, 2 runs (48 to 55 atoms): 24 to 75 s each on 16 vCPUs (AMD EPYC, Intel Xeon).", "rev-vdW-DF2 force constants of an adsorbate by finite differences in the DFT code, 2 runs (55 atoms): 281 to 302 s each on 16 vCPUs (AMD EPYC)."]}